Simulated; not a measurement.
{"material": "amorphous InGaZnO₄", "defect": "interstitial Na", "method": "These results are calculated by density functional theory, in the hybrid HSE06 unless a key names another functional. The film is modelled by 6 periodic cells, with no surface, which were chosen from 8 for a low energy and a wide gap. First the learned potential PET-MAD-S 1.6 quenched them from the melt at about 60 K/ps, with springs to keep hot anions from pairing. r²SCAN then aged each by keeping whichever of over 100 local disturbances lowered it, and r²SCAN+rVV10 relaxed it to zero stress. Plain r²SCAN then relaxed its atoms once more. Each site is a random hollow of a cell. The film only relaxes about the defect, and isn't melted or annealed with it, so an impurity that was there during growth may be bonded otherwise. The search can move the defect by a bond or more, and to another place at each charge. Our plane-wave PAW DFT code relaxed each charge at fixed volume and spin, first in r²SCAN (500 eV) from distorted starts and from the neighbouring charges' structures, and then in HSE06 (450 eV) from the best of those, at the k-point (¼, ¼, ¼), with Γ too for the band edges. Spin–orbit coupling and zero-point motion are left out. Charged cells have Kumagai and Oba's correction, and vertical levels that of Gake et al., both in our own code, with the film's dielectric constants from perturbation theory in r²SCAN, at Γ in one to three of its cells.", "known_error": "In our tests, mostly on vacancies, H and main-group guests in oxides and nitrides, a site's thermodynamic level in HSE06 moved by 0.05 eV in VASP at the same structures (root mean square), by 0.2 in a cell four times as large, and by 0.2 with 60% more starts, which moved a mean of six sites by 0.1. Most hardly moved, and a few by 1 eV or more. Those starts moved HSE06's vertical levels by 0.4 eV, and formation energies in both HSE06 and r²SCAN by 0.2, apart from two sites in Si₃N₄. Where we compared them, HSE06's gaps of such cells lay from about 1.5 eV under measured ones (SiO₂ and AlN) to about 1 over (Nb₂O₅), so whether a level near an edge is in a real film's gap isn't settled.", "check_against_measurements": "In HSE06, eleven vertical levels in amorphous oxides were 0.9 eV from measured absorption, photoemission and detrapping energies (root mean square), which misses our bar of 0.6, though an absorption also has the attraction that these leave out. The error in a change was 1.2 eV, against 2.1 for predicting none. HSE06's thermodynamic levels in two silicate glasses failed against redox potentials in melts: under 80% of pairs were in order, and changes were worse than predicting none. A melt compensates each charge and these cells don't, and the errors follow the defect's charge, by about 1 eV for each unit.", "definitions": "A level is the Fermi level at which two relaxed charges are equal in energy, whatever barrier lies between them. A vertical level keeps the atoms of its first charge, and has no attraction between electron and hole. Each method's edges are its own highest filled and lowest empty levels of the same cell with nothing added. They can be tail states, and they and the film's own traps can lie on the miscoordinated atoms that a fast quench leaves. U is the level at which a charge gains an electron less that at which it loses one. It is given only at sites where every carrier is on or beside the defect, and the spin on the Na changes in both steps with no bond between anions made or broken, so its mean needn't be the difference of the mean levels. A carrier counts as spread if under about half of it lies in a sphere of 15 atoms' volume. So small a cell can't hold a shallow, hydrogen-like state. A state with no unpaired electron is spin-restricted. Each method has its own state of each charge, which is the lowest that it found, except that one with a spread carrier has to be 0.7 eV lower to count, and one with a carrier trapped elsewhere 0.5 eV. Charges that weren't tried can be lower, as the film itself can trap further carriers. A bond is any contact within 0.45 Å of the covalent radii's sum that no third atom bridges at over 80°. Formation energies have the Fermi level at the method's own valence edge, and exchange atoms with bcc Na. They leave out what the glass itself gained, where undoing the defect shows a gain. If the Na held all the change, its formal valence would be the charge. An atom's spin or share is that in its Voronoi cell.", "charges_tried": ["+1", "0"], "site": "4 of 6", "place_angstrom": [0.2, 3.53, 1.19], "the_host_cells_atoms_by_number_of_bonds_in_r2scan": {"Ga": {"4": 9, "5": 5, "6": 1}, "In": {"5": 5, "6": 10}, "O": {"3": 24, "4": 36}, "Zn": {"4": 11, "5": 4}}, "structure_before_relaxing_made_from_the_r2scan_host": {"lattice_angstrom": [[10.903, -0.011, -0.027], [-0.012, 10.698, -0.102], [-0.027, -0.1, 10.955]], "positions_angstrom": {"Ga1": [5.69, 5.49, 4.15], "Ga2": [9.83, 1.01, 4.79], "Ga3": [9.52, 4.23, 11.1], "Ga4": [4.11, -0.54, 3.29], "Ga5": [3.78, 9.61, 0.17], "Ga6": [2.34, 6.7, 9.95], "Ga7": [9.78, 8.36, 5.24], "Ga8": [8.16, 7.44, -0.08], "Ga9": [10.02, 4.22, 5.88], "Ga10": [1.46, 1.82, 6.13], "Ga11": [1.55, 4.39, 7.52], "Ga12": [-0.01, 6.71, 0.47], "Ga13": [7.14, 2.9, 5.71], "Ga14": [5.01, 8.21, 5.47], "Ga15": [5.27, 1.11, 8.09], "In16": [8.59, 1.51, 8.51], "In17": [2.72, 9.09, 8.07], "In18": [6.26, 4.55, 12.26], "In19": [7.21, 10.22, 10.59], "In20": [3.75, 6.66, 1.92], "In21": [1.58, 0.93, 1.96], "In22": [7.14, 10.53, 5.3], "In23": [9.68, 1.56, 0.81], "In24": [7.26, 4.57, 8.95], "In25": [11.16, 9.44, 10.3], "In26": [0.88, 8.36, 2.6], "In27": [9.12, 5.59, 3.28], "In28": [4.13, 5.8, 7.1], "In29": [4.2, 4.17, -1.23], "In30": [3.87, 2.98, 3.33], "O31": [9.85, 7.59, 10.16], "O32": [3.21, 2.49, 10.66], "O33": [10.76, 5.06, 7.33], "O34": [8.02, 0.63, 1.49], "O35": [9.54, 3.87, 1.92], "O36": [7.96, 1.67, 4.49], "O37": [6.08, 3.6, 10.45], "O38": [9.01, 0.54, 6.68], "O39": [3.69, 0.23, 8.37], "O40": [5.23, 7.38, 3.78], "O41": [9.3, 10.7, 9.89], "O42": [10.69, 9.85, 1.39], "O43": [1.63, 2.57, 7.81], "O44": [3.7, 7.79, 6.78], "O45": [4.45, 4.93, 2.85], "O46": [3.91, 9.66, 4.97], "O47": [2.21, 10.51, 0.02], "O48": [7.72, 8.63, 1.25], "O49": [5.56, 3.63, 4.93], "O50": [2.52, 4.99, 6.0], "O51": [9.61, 8.48, 7.1], "O52": [2.04, 9.99, 3.12], "O53": [8.32, 4.37, 5.25], "O54": [5.74, 2.71, 2.07], "O55": [2.07, 6.73, 3.03], "O56": [0.3, 5.04, -0.19], "O57": [-0.04, 4.95, 4.36], "O58": [3.71, 8.11, 9.82], "O59": [3.05, 5.4, 11.16], "O60": [10.59, 1.43, 3.07], "O61": [8.25, 6.23, 7.98], "O62": [0.65, 8.06, 4.85], "O63": [8.11, 5.48, 10.88], "O64": [6.79, 0.59, 8.94], "O65": [1.24, 7.59, 8.7], "O66": [5.65, 6.68, 0.85], "O67": [0.68, 2.01, 0.3], "O68": [3.73, 1.06, 2.41], "O69": [1.96, 3.17, 2.44], "O70": [5.79, 6.15, 5.9], "O71": [6.55, 8.85, 6.33], "O72": [7.79, 3.18, 7.49], "O73": [5.41, 5.67, 8.77], "O74": [10.7, 2.55, 5.58], "O75": [2.7, 5.26, 8.66], "O76": [1.02, 10.36, 8.58], "O77": [4.71, 2.93, 8.02], "O78": [8.9, 2.84, 10.13], "O79": [7.13, 5.43, 2.98], "O80": [0.73, 0.15, 5.84], "O81": [7.06, 8.27, 9.62], "O82": [9.15, 9.87, 4.26], "O83": [2.93, 2.13, 5.09], "O84": [6.08, 10.27, 3.39], "O85": [8.66, 7.05, 4.75], "O86": [10.09, 7.01, 2.05], "O87": [5.94, 1.32, 6.31], "O88": [4.17, 8.82, 1.79], "O89": [1.47, 7.77, 0.44], "O90": [5.23, 10.69, 0.02], "Zn91": [7.69, 8.19, 7.76], "Zn92": [10.29, 6.86, 8.16], "Zn93": [1.55, 6.1, 4.72], "Zn94": [0.2, 3.35, 3.21], "Zn95": [1.78, 3.77, 0.58], "Zn96": [10.51, 10.23, 7.29], "Zn97": [5.43, 7.18, 9.97], "Zn98": [4.33, 2.7, 6.2], "Zn99": [8.96, 9.74, 2.29], "Zn100": [1.98, 9.57, 5.04], "Zn101": [7.74, 6.07, 6.13], "Zn102": [6.83, 1.35, 2.84], "Zn103": [2.18, 1.23, 9.48], "Zn104": [4.72, 1.74, 0.7], "Zn105": [6.16, 8.3, 2.34], "Na106": [0.2, 3.53, 1.19]}}, "gap_in_hse06_ev": 2.78, "gap_in_r2scan_ev": 1.63, "levels": [{"charges": "+1/0", "above_valence_edge_in_hse06_ev": null, "below_conduction_edge_in_hse06_ev": null, "notes_on_hse06": ["Here there is no value, as a carrier is spread over the cell at charge 0."]}], "states_in_hse06": [{"charge": "+1", "unpaired_electrons": 0, "lowest_of_the_charges_tried_at_fermi_levels": "throughout the gap", "formation_energy_in_r2scan_ev": -2.59, "correction_included_in_hse06_ev": 0.22, "bonds_of_the_added_Na": "O at 2.19, O at 2.23, O at 2.35, O at 2.40, O at 2.40, O at 2.71 Å", "unpaired_electrons_tried_in_either_method": [0], "starts": {"HSE06": 1, "r²SCAN": 6}, "largest_force_ev_per_angstrom": 0.039, "relaxed_positions_of_atoms_that_moved_over_0.15_angstrom": {"Ga2": [9.8, 1.11, 4.96], "Ga3": [9.33, 4.09, 11.05], "Ga4": [4.45, -0.62, 3.22], "Ga10": [2.26, 1.26, 6.94], "Ga11": [1.48, 4.26, 7.6], "Ga12": [-0.04, 6.54, 0.59], "Ga15": [5.24, 1.27, 7.87], "In16": [8.41, 1.54, 8.36], "In17": [2.55, 9.24, 8.01], "In18": [6.52, 4.49, 12.28], "In21": [1.61, 0.81, 2.17], "In23": [9.82, 1.12, 0.27], "In24": [7.13, 4.7, 8.83], "In25": [11.35, 9.16, 10.4], "In26": [0.85, 8.23, 2.68], "In28": [3.97, 6.03, 7.19], "In30": [4.13, 2.88, 3.3], "O31": [9.93, 7.44, 10.18], "O32": [3.24, 2.58, 10.83], "O34": [8.14, 0.6, 1.3], "O35": [8.73, 4.0, 1.81], "O39": [3.61, 0.38, 7.96], "O41": [9.11, 10.54, 9.54], "O43": [1.68, 2.54, 8.16], "O44": [3.59, 7.95, 6.7], "O46": [4.1, 9.74, 4.88], "O47": [2.24, 10.5, 0.19], "O50": [2.56, 4.86, 6.07], "O52": [2.03, 9.8, 3.12], "O56": [0.21, 4.8, 0.25], "O57": [-0.07, 4.75, 4.38], "O60": [10.99, 1.38, 3.58], "O63": [8.13, 5.48, 10.63], "O64": [6.62, 0.71, 8.91], "O65": [1.23, 7.72, 8.78], "O67": [0.69, 2.03, 0.65], "O69": [2.11, 3.13, 2.75], "O73": [5.28, 5.75, 8.78], "O74": [10.7, 2.51, 5.95], "O76": [0.94, 10.53, 8.94], "O77": [4.66, 3.06, 7.94], "O78": [9.14, 2.66, 9.99], "O79": [7.05, 5.78, 3.0], "O80": [1.36, -0.31, 6.54], "O83": [2.85, 2.09, 5.39], "O84": [6.32, 10.33, 3.3], "O87": [6.09, 1.35, 6.22], "O89": [1.45, 7.64, 0.51], "Zn93": [1.45, 5.97, 4.69], "Zn94": [1.22, 2.79, 4.54], "Zn95": [1.99, 3.89, 0.92], "Zn96": [10.48, 10.23, 7.56], "Zn98": [4.07, 3.36, 6.16], "Zn100": [2.16, 9.43, 4.99], "Zn102": [7.1, 1.39, 2.72], "Zn103": [1.86, 1.4, 9.97], "Zn105": [6.41, 7.76, 2.33], "Na106": [-0.21, 3.29, 2.47]}}, {"charge": "0", "unpaired_electrons": 1, "carriers": "some spread over the cell", "bonds_of_the_added_Na": "O at 2.19, O at 2.23, O at 2.35, O at 2.39, O at 2.40, O at 2.73 Å", "atoms_with_most_spin": [{"atom": "In17", "spin": 0.02, "from_the_added_atom_angstrom": 7.6, "bonds": "O at 2.11, O at 2.13, O at 2.16, O at 2.27, O at 2.31, O at 2.35 Å"}], "unpaired_electrons_tried_in_either_method": [1], "starts": {"HSE06": 2, "r²SCAN": 12}, "largest_force_ev_per_angstrom": 0.014, "relaxed_positions_of_atoms_that_moved_over_0.15_angstrom": {"Ga2": [9.82, 1.11, 4.96], "Ga3": [9.34, 4.1, 11.05], "Ga4": [4.44, -0.62, 3.22], "Ga10": [2.28, 1.26, 6.94], "Ga11": [1.48, 4.26, 7.6], "Ga12": [-0.04, 6.55, 0.59], "Ga15": [5.26, 1.27, 7.87], "In16": [8.44, 1.53, 8.36], "In17": [2.56, 9.24, 8.02], "In18": [6.53, 4.49, 12.27], "In21": [1.63, 0.82, 2.18], "In23": [9.82, 1.13, 0.29], "In24": [7.13, 4.69, 8.82], "In25": [11.33, 9.17, 10.39], "In28": [3.97, 6.03, 7.19], "In30": [4.14, 2.88, 3.31], "O31": [9.93, 7.44, 10.19], "O32": [3.24, 2.58, 10.83], "O34": [8.14, 0.6, 1.31], "O35": [8.74, 4.0, 1.81], "O39": [3.63, 0.38, 7.95], "O41": [9.13, 10.52, 9.56], "O43": [1.69, 2.53, 8.16], "O44": [3.58, 7.95, 6.69], "O46": [4.12, 9.74, 4.88], "O47": [2.24, 10.5, 0.2], "O50": [2.55, 4.85, 6.07], "O52": [2.07, 9.8, 3.12], "O56": [0.22, 4.8, 0.25], "O57": [-0.06, 4.75, 4.37], "O60": [11.02, 1.38, 3.59], "O63": [8.12, 5.48, 10.63], "O64": [6.64, 0.7, 8.9], "O67": [0.7, 2.04, 0.66], "O69": [2.12, 3.14, 2.75], "O74": [10.7, 2.52, 5.95], "O76": [0.95, 10.53, 8.94], "O77": [4.67, 3.06, 7.94], "O78": [9.15, 2.66, 9.99], "O79": [7.05, 5.78, 2.99], "O80": [1.37, -0.3, 6.53], "O83": [2.87, 2.09, 5.39], "O84": [6.32, 10.33, 3.3], "O87": [6.1, 1.35, 6.21], "Zn93": [1.45, 5.97, 4.68], "Zn94": [1.23, 2.8, 4.55], "Zn95": [1.99, 3.88, 0.92], "Zn96": [10.51, 10.23, 7.54], "Zn98": [4.08, 3.37, 6.17], "Zn100": [2.18, 9.41, 5.0], "Zn102": [7.1, 1.39, 2.73], "Zn103": [1.86, 1.4, 9.98], "Zn105": [6.41, 7.77, 2.32], "Na106": [-0.21, 3.28, 2.49]}}]}